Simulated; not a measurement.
{"material": "amorphous SiO₂/largely crystalline HfO₂ with an oxide layer of 50% Gd and 50% Tm", "family": "dipole layers between amorphous silica and largely crystalline hafnia", "design": {"dopant": "Tm", "codopant": "Gd", "share": 50}, "added_cations_1e14_per_cm2": {"Gd": 3.63, "Tm": 3.63}, "method": "Learned potentials made this structure. NEP89 quenched the two films, and PET-MAD relaxed them, and then, with every mass set to 25 u, melted the middle of the stack at 5000 K, held it at 3200 K for 4.5 ps, cooled it to 1400 K in 9 ps and then to 100 K, and relaxed it. r²SCAN in VASP at 420 eV (PAW, Γ point, dipole correction) then relaxed it for up to 12 steps, towards 0.12 eV/Å. Atoms tagged 0 stayed where the potentials put them, and those tagged 2 moved as one body. A threshold shift is the vacuum step of a blank, which is the same stack with a layer of HfO₂, less this stack's. The learned potential is poor for open 4f shells, so it melted Y in place of Gd, and only the DFT relaxation tells the two apart. There Gd is trivalent, with its 4f electrons held in the core, so their levels are left out of the gap. The learned potential is poor for open 4f shells, so it melted Lu in place of Tm, and only the DFT relaxation tells the two apart. There Tm is trivalent, with its 4f electrons held in the core, so their levels are left out of the gap. Our DFT code has no PAW file of Eu, Gd or Yb with 4f in the core, so VASP calculated these cells. The undoped ones are our DFT code's.", "check_against_measurements": "This method missed its check: for six elements, differences between mean shifts were 0.32 V off, where 0.25 was allowed and predicting no change gives 0.44. That supports a large change's direction, and not its size. The other quantities are unchecked. Measured with Gd alone, in other stacks: about −0.35 V from a cap of unknown dose, though +0.11 V without the gate's silicon overlayer (Caraveo-Frescas et al., Applied Physics Letters, 2012). No measured shift was compared for Tm.", "limits": "There is no silicon channel, gate metal or fixed charge, and the layer was put at the interface by hand. The potentials have no explicit long-range electrostatics. PET-MAD's energies favour large dipoles more than r²SCAN's do, so it probably exaggerates differences between layers. The slab's free faces can set its gap. The melt's height is fixed by an assumed volume for each oxide, which the added thickness mostly repeats.", "note": "This is one small glass. Its step scatters from glass to glass by 0.6 to 1.2 V, depending on the layer, so only the mean of many is a prediction. A state's shares are of its weight inside VASP's PAW spheres, and another division would give other shares.", "caution": "Some of these results are doubtful; see the notes after them.", "zero_of_the_shifts": "The blank only adds HfO₂ to HfO₂, which should shift nothing, yet its vacuum step lies 0.26 ± 0.05 V from that of the stack with no layer, for an unknown cause. So the zero of these shifts is unsure by about that much, and those from the blank were mostly more negative than the measured ones.", "threshold_shift_of_all_cells_V": {"mean": -0.281, "standard_error": 0.082, "cells": 128, "mean_from_the_stack_with_no_layer": -0.016}, "r2SCAN": {"vacuum_step_hafnia_less_silica_eV": -2.823, "slab_gap_eV": 3.571, "highest_filled_state_shares": {"Si": 0.01, "O": 0.93, "Hf": 0.01, "Gd": 0.02, "Tm": 0.03}, "lowest_empty_state_shares": {"Si": 0.0, "O": 0.15, "Hf": 0.85, "Gd": 0.0, "Tm": 0.0}, "threshold_shift_V": 0.731, "largest_force_left_eV_per_angstrom": 0.076, "dopants": {"Gd": {"effective_coordination_number": 4.78, "oxygen_bond_angstrom": 2.268, "share_of_its_oxygens_on_Si": 0.63, "share_of_its_oxygens_on_Hf": 0.21}, "Tm": {"effective_coordination_number": 4.67, "oxygen_bond_angstrom": 2.194, "share_of_its_oxygens_on_Si": 0.53, "share_of_its_oxygens_on_Hf": 0.29}}, "Si_O_Si_bridges": 38, "oxygens_on_one_Si": 20, "O_O_bonds": 0}, "structure_from_the_learned_potentials": {"cell_angstrom": [10.5, 10.5, 29.0], "elements": "Si O Si Si Si O O O O Si O O Si O O O O O Si O O Si O O Si Si O Si O Si O O O O Si O O Si O Si O O O Si Si O Si Si Si O Si O O O Si O O O O O O O O Si O O O O O Si O O O Hf Hf Hf Hf Hf Hf O Hf O Hf O O O O O Hf Hf O O O O Hf O O O Hf O O O O O Hf O O O O Hf Hf Hf Hf O O O O O O O O Hf O Hf O O O Hf O O O O Hf O O O O Hf O Hf O O Hf O Gd Tm O Tm O Tm O O O O Tm O O O Gd Gd O Gd O O", "tags": "11110110001110111110001100100110001001000111100100111100011001000011011112122121111121212221122221111212121121221211221111211221112211222222122211111111111111111111", "positions_angstrom": [[6.573, 7.376, 12.58], [1.507, 2.078, 17.344], [1.372, 6.404, 11.92], [2.602, 7.814, 9.261], [8.864, 7.868, 6.222], [8.703, 1.249, 9.595], [9.941, 9.735, 12.239], [5.533, 2.681, 6.56], [7.373, 4.471, 5.92], [2.384, 2.802, 8.775], [7.132, 4.119, 15.08], [9.22, 4.048, 10.21], [5.502, 4.512, 11.612], [10.433, 10.126, 8.45], [6.651, 7.632, 14.159], [7.186, 0.1, 11.974], [9.471, 8.091, 10.054], [3.188, 1.582, 9.527], [8.086, 7.685, 9.305], [9.747, 3.645, 5.271], [7.304, 3.575, 8.364], [9.928, 2.061, 5.651], [6.088, 5.877, 12.278], [8.06, 7.691, 12.07], [4.35, 5.27, 8.679], [6.373, 3.944, 7.07], [3.212, 9.335, 9.322], [0.784, 9.171, 7.438], [3.167, 4.187, 8.56], [2.08, 2.111, 18.809], [10.262, 2.408, 11.873], [6.188, 0.344, 5.541], [8.029, 0.079, 7.386], [1.421, 7.861, 8.124], [0.165, 3.559, 10.842], [2.064, 2.247, 7.312], [4.922, 0.519, 7.893], [3.797, 4.495, 16.349], [10.311, 8.581, 6.301], [8.949, 4.845, 6.052], [3.718, 6.763, 8.759], [9.065, 7.044, 16.571], [2.241, 6.195, 13.231], [8.455, 4.652, 8.909], [4.071, 0.236, 9.254], [1.906, 10.106, 6.755], [2.13, 1.106, 6.178], [6.292, 9.649, 11.027], [5.07, 1.144, 6.393], [5.334, 5.141, 7.411], [8.636, 3.443, 14.992], [2.052, 7.206, 10.666], [5.16, 0.132, 10.423], [7.805, 6.054, 9.452], [7.746, 10.481, 5.78], [3.649, 1.097, 5.595], [9.071, 6.394, 5.547], [5.071, 4.87, 10.094], [4.348, 3.91, 12.615], [9.815, 1.931, 7.28], [0.899, 1.515, 5.18], [5.574, 8.504, 11.966], [9.45, 4.824, 7.609], [9.256, 0.728, 8.219], [8.181, 7.773, 7.707], [7.981, 8.925, 5.341], [1.013, 4.779, 11.56], [1.63, 2.12, 14.041], [8.751, 1.072, 5.063], [9.528, 8.299, 11.691], [6.945, 8.737, 9.805], [1.052, 3.07, 9.603], [3.454, 8.969, 18.082], [7.059, 9.11, 23.508], [5.265, 7.795, 18.215], [8.809, 6.526, 22.409], [5.306, 1.274, 22.406], [3.65, 5.031, 19.741], [5.307, 6.524, 22.41], [5.75, 8.329, 16.429], [6.889, 4.982, 19.816], [6.898, 0.936, 18.217], [8.774, 1.955, 18.17], [3.601, 6.43, 18.304], [1.806, 10.405, 23.877], [9.869, 3.195, 19.255], [0.062, 5.117, 21.929], [5.228, 3.733, 20.177], [0.058, 9.113, 23.508], [1.807, 6.524, 22.413], [0.054, 10.367, 21.924], [0.376, 5.725, 18.127], [4.839, 5.637, 16.006], [3.556, 10.362, 21.922], [0.058, 3.86, 23.51], [7.059, 2.387, 22.118], [1.805, 2.711, 23.934], [5.314, 6.28, 20.249], [8.692, 7.387, 18.615], [9.77, 4.646, 14.927], [8.83, 5.905, 20.111], [8.809, 7.962, 23.936], [1.626, 1.083, 20.053], [5.307, 10.403, 23.879], [7.112, 10.109, 19.834], [0.059, 7.643, 22.118], [9.896, 0.265, 18.019], [8.963, 2.614, 16.351], [8.806, 10.403, 23.883], [3.55, 10.133, 19.786], [8.809, 1.275, 22.408], [3.558, 9.11, 23.507], [10.409, 9.977, 19.831], [1.807, 7.964, 23.937], [5.376, 1.03, 20.309], [8.786, 8.825, 20.261], [7.06, 10.36, 21.923], [3.557, 7.636, 22.121], [5.26, 9.048, 19.878], [1.305, 7.601, 16.45], [1.869, 6.194, 20.232], [5.459, 2.336, 18.746], [0.057, 2.395, 22.115], [0.39, 5.868, 16.156], [6.893, 6.206, 18.177], [7.058, 7.637, 22.119], [8.804, 5.153, 23.88], [1.922, 7.61, 18.442], [8.752, 0.94, 20.252], [2.077, 3.596, 19.582], [5.308, 2.711, 23.932], [3.554, 5.11, 21.927], [0.256, 4.752, 19.857], [7.208, 3.432, 18.596], [7.055, 5.111, 21.924], [3.557, 2.388, 22.119], [5.306, 5.152, 23.882], [3.556, 3.859, 23.51], [8.809, 2.711, 23.936], [1.805, 1.276, 22.405], [8.631, 10.05, 15.15], [5.308, 7.962, 23.933], [7.058, 3.859, 23.508], [1.807, 5.154, 23.889], [10.266, 0.785, 13.721], [10.155, 9.289, 16.357], [8.425, 2.327, 13.807], [5.784, 2.726, 13.99], [10.472, 8.37, 18.48], [6.576, 9.687, 14.955], [5.232, 0.842, 14.769], [0.009, 7.153, 12.293], [6.583, 3.316, 11.819], [1.826, 9.029, 20.006], [8.152, 1.925, 11.419], [2.208, 4.872, 15.991], [1.051, 10.325, 15.262], [3.985, 3.24, 15.283], [2.678, 1.194, 15.608], [6.852, 6.247, 15.8], [3.587, 1.35, 18.55], [2.431, 4.085, 13.646], [4.144, 3.87, 17.864], [7.247, 8.701, 18.376]]}, "structure_after_r2SCAN": {"cell_angstrom": [10.5, 10.5, 29.0], "elements": "Si O Si Si Si O O O O Si O O Si O O O O O Si O O Si O O Si Si O Si O Si O O O O Si O O Si O Si O O O Si Si O Si Si Si O Si O O O Si O O O O O O O O Si O O O O O Si O O O Hf Hf Hf Hf Hf Hf O Hf O Hf O O O O O Hf Hf O O O O Hf O O O Hf O O O O O Hf O O O O Hf Hf Hf Hf O O O O O O O O Hf O Hf O O O Hf O O O O Hf O O O O Hf O Hf O O Hf O Gd Tm O Tm O Tm O O O O Tm O O O Gd Gd O Gd O O", "tags": "11110110001110111110001100100110001001000111100100111100011001000011011112122121111121212221122221111212121121221211221111211221112211222222122211111111111111111111", "positions_angstrom": [[6.624, 7.254, 12.523], [1.527, 1.996, 17.271], [1.378, 6.437, 11.921], [2.604, 7.818, 9.25], [8.864, 7.868, 6.222], [8.7, 1.219, 9.61], [9.846, 9.805, 12.116], [5.533, 2.681, 6.56], [7.373, 4.471, 5.92], [2.384, 2.802, 8.775], [7.122, 3.999, 15.071], [9.217, 4.045, 10.201], [5.552, 4.42, 11.547], [10.433, 10.126, 8.45], [6.725, 7.534, 14.097], [7.055, -0.018, 12.132], [9.499, 8.045, 10.017], [3.203, 1.588, 9.536], [8.092, 7.661, 9.293], [9.747, 3.645, 5.271], [7.304, 3.575, 8.364], [9.928, 2.061, 5.651], [6.212, 5.729, 12.264], [8.09, 7.647, 12.016], [4.35, 5.27, 8.679], [6.373, 3.944, 7.07], [3.203, 9.341, 9.308], [0.784, 9.171, 7.438], [3.167, 4.187, 8.56], [2.074, 2.022, 18.744], [10.29, 2.44, 11.89], [6.188, 0.344, 5.541], [8.029, 0.079, 7.386], [1.421, 7.861, 8.124], [0.156, 3.584, 10.833], [2.064, 2.247, 7.312], [4.922, 0.519, 7.893], [3.854, 4.514, 16.323], [10.311, 8.581, 6.301], [8.949, 4.845, 6.052], [3.718, 6.763, 8.759], [9.094, 6.951, 16.528], [2.223, 6.192, 13.247], [8.451, 4.644, 8.902], [4.073, 0.233, 9.249], [1.906, 10.106, 6.755], [2.13, 1.106, 6.178], [6.243, 9.562, 11.054], [5.07, 1.144, 6.393], [5.334, 5.141, 7.411], [8.634, 3.34, 14.984], [2.069, 7.226, 10.672], [5.145, 0.069, 10.442], [7.79, 6.041, 9.451], [7.746, 10.481, 5.78], [3.649, 1.097, 5.595], [9.071, 6.394, 5.547], [5.106, 4.862, 10.071], [4.371, 3.864, 12.539], [9.815, 1.931, 7.28], [0.899, 1.515, 5.18], [5.556, 8.34, 11.93], [9.45, 4.824, 7.609], [9.256, 0.728, 8.219], [8.181, 7.773, 7.707], [7.981, 8.925, 5.341], [0.976, 4.835, 11.536], [1.727, 2.042, 14.023], [8.751, 1.072, 5.063], [9.535, 8.313, 11.636], [6.972, 8.729, 9.829], [1.065, 3.075, 9.622], [3.401, 8.913, 17.948], [7.046, 8.956, 23.409], [5.231, 7.749, 17.924], [8.796, 6.372, 22.31], [5.294, 1.12, 22.307], [3.652, 4.942, 19.666], [5.294, 6.369, 22.311], [5.714, 8.429, 16.233], [6.873, 4.899, 19.732], [6.902, 0.854, 18.175], [8.769, 1.853, 18.149], [3.582, 6.377, 18.274], [1.793, 10.251, 23.778], [9.877, 3.095, 19.202], [0.049, 4.963, 21.83], [5.225, 3.62, 20.112], [0.045, 8.959, 23.409], [1.794, 6.37, 22.314], [0.042, 10.212, 21.825], [0.428, 5.618, 18.04], [4.89, 5.716, 16.107], [3.543, 10.208, 21.823], [0.045, 3.706, 23.411], [7.046, 2.233, 22.019], [1.792, 2.557, 23.835], [5.297, 6.13, 20.212], [8.655, 7.314, 18.547], [9.741, 4.566, 14.916], [8.823, 5.808, 20.026], [8.796, 7.808, 23.836], [1.62, 0.972, 19.973], [5.294, 10.249, 23.78], [7.072, 9.975, 19.72], [0.046, 7.489, 22.019], [9.911, 0.181, 17.967], [8.97, 2.514, 16.336], [8.793, 10.249, 23.784], [3.552, 10.019, 19.669], [8.796, 1.121, 22.309], [3.545, 8.956, 23.408], [10.394, 9.856, 19.753], [1.795, 7.81, 23.838], [5.369, 0.887, 20.229], [8.738, 8.716, 20.159], [7.047, 10.206, 21.824], [3.544, 7.482, 22.022], [5.242, 8.922, 19.678], [1.303, 7.528, 16.398], [1.855, 6.079, 20.171], [5.467, 2.248, 18.702], [0.044, 2.24, 22.016], [0.427, 5.798, 16.088], [6.879, 6.148, 18.118], [7.046, 7.483, 22.02], [8.792, 4.998, 23.781], [1.909, 7.523, 18.372], [8.739, 0.814, 20.178], [2.074, 3.502, 19.515], [5.295, 2.557, 23.834], [3.541, 4.956, 21.828], [0.26, 4.66, 19.759], [7.221, 3.333, 18.564], [7.042, 4.957, 21.826], [3.544, 2.234, 22.02], [5.293, 4.998, 23.783], [3.544, 3.705, 23.411], [8.796, 2.557, 23.837], [1.792, 1.122, 22.306], [8.686, 9.986, 15.042], [5.295, 7.808, 23.834], [7.045, 3.704, 23.409], [1.795, 5.0, 23.79], [10.359, 0.752, 13.692], [10.163, 9.214, 16.298], [8.436, 2.236, 13.795], [5.775, 2.661, 13.914], [10.458, 8.257, 18.444], [6.631, 9.683, 14.662], [5.195, 0.811, 14.716], [0.054, 7.256, 12.322], [6.59, 3.186, 11.743], [1.833, 8.931, 19.92], [8.188, 1.785, 11.472], [2.259, 4.855, 15.958], [1.104, 10.228, 15.232], [4.084, 3.303, 15.222], [2.787, 1.069, 15.57], [6.987, 6.139, 15.709], [3.595, 1.286, 18.505], [2.462, 4.045, 13.588], [4.172, 3.824, 17.816], [7.244, 8.627, 18.212]]}, "notes_on_the_results": {"known_limit": "Where our DFT code holds a lanthanide's 4f shell in the core, it uses pslibrary's PAW files with an added f projector. That projector was set by agreement with VASP, so a repeat in VASP isn't wholly independent. "}, "run_times": ["melt and quench of 2 cells with the learned potential PET-MAD, 64 runs (164 atoms): 3,252 to 5,712 s each on 4 vCPUs (AMD EPYC, Intel Xeon).", "r²SCAN relaxation in VASP, 128 runs (164 atoms): 1,380 to 11,804 s each on 16 vCPUs (AMD EPYC, Intel Xeon).", "HSE06 single point in VASP, 4 runs (164 atoms): 1,364 to 2,276 s each on 16 vCPUs (AMD EPYC)."]}